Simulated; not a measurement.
{"formula": "La2Zn4SnGe3", "space_group": "P-4m2", "property": "electric field gradients and quadrupole couplings", "method": {"name": "r²SCAN", "program": "dft", "known_error": "In our tests on 74 crystals, 83 quadrupole couplings of various elements lay typically 10% from the measured ones, and within 25% four times in five, though small ones can be far off."}, "notes": ["The gradients are for atoms at rest. Vzz is the tensor's principal value of largest size. A coupling is the size of eQVzz/h, for the isotope's tabulated quadrupole moment Q (Stone, IAEA, INDC(NDS)-0833, 2021). A site's number counts its element's sites in the structure's order.", "Spin–orbit coupling is left out, which can move the gradients at and beside Sn. In our tests it moved some heavy elements' by next to nothing, and Bi's in Bi₂Se₃ by over half.", "The remaining notes are on the crystal's structure and ground state.", "r²SCAN puts grey tin, the reference for Sn, about 0.1 eV per atom too far below white tin, the metal (against the real difference in Mehl et al., arXiv:2010.07168). So a metal's formation energy can be about 0.1 eV too high for each Sn atom, as our fit to measured intermetallics also finds, with a wide scatter. That changes its energy above the hull only where elemental Sn is a competing phase."], "caution": "Some of these results are doubtful; see the notes after them.", "structure": {"cell": {"a": 4.536, "c": 10.103}, "sites": [["La", "2g", 0, 0.5, 0.2449], ["Zn", "1a", 0, 0, 0], ["Zn", "1b", 0.5, 0.5, 0], ["Zn", "2g", 0, 0.5, 0.6352], ["Sn", "1c", 0.5, 0.5, 0.5], ["Ge", "1d", 0, 0, 0.5], ["Ge", "2g", 0, 0.5, 0.875]], "relaxed_in": "r²SCAN", "starting_structure": "a calculated one from the Alexandria database"}, "values": {"sites": {"La": {"Vzz_1e21_V_per_m2": 2.21, "asymmetry": 0.34, "Vzz_axis": "along c (towards a neighbouring Ge)", "isotope": "139La", "quadrupole_coupling_size_MHz": 11.0, "highest_NQR_line_MHz": 2.33}, "Zn1": {"Vzz_1e21_V_per_m2": -1.95, "asymmetry": 0.0, "isotope": "67Zn", "quadrupole_coupling_size_MHz": 5.75, "highest_NQR_line_MHz": 1.72}, "Zn2": {"Vzz_1e21_V_per_m2": -1.87, "asymmetry": 0.0, "isotope": "67Zn", "quadrupole_coupling_size_MHz": 5.52, "highest_NQR_line_MHz": 1.65}, "Zn3": {"Vzz_1e21_V_per_m2": -1.85, "asymmetry": 0.87, "isotope": "67Zn", "quadrupole_coupling_size_MHz": 5.46, "highest_NQR_line_MHz": 1.48}, "Sn": {"Vzz_1e21_V_per_m2": -16.6, "asymmetry": 0.0}, "Ge1": {"Vzz_1e21_V_per_m2": -10.8, "asymmetry": 0.0, "isotope": "73Ge", "quadrupole_coupling_size_MHz": 51.2, "highest_NQR_line_MHz": 8.54}, "Ge2": {"Vzz_1e21_V_per_m2": -0.59, "asymmetry": 0.21, "isotope": "73Ge", "quadrupole_coupling_size_MHz": 2.82, "highest_NQR_line_MHz": 0.468}}}, "ground_state": {"method": "r²SCAN", "program": "dft", "energy_above_hull_meV_per_atom": 65, "magnetic_order": "none"}, "notes_on_the_results": {"notes": ["At Zn1, Zn2, Zn3, Sn, Ge1 and Ge2, a coarser mesh of k-points may change the gradient by up to a quarter, or by 0.04 × 10²¹ V/m² where it is small.", "Where the asymmetry is near 1, Vzz's sign and axis say little."]}, "run_times": {"this_property": ["r²SCAN single point with electric field gradients, 2 runs (10 atoms): 20 s (968 k-points) and 28 s (1,960 k-points) on 16 vCPUs (AMD EPYC)."]}}